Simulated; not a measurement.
{"formula": "Sr5(AsO4)3Cl", "space_group": "P6_3/m", "property": "lattice thermal conductivity", "of": {"temperature_K": 600}, "method": {"name": "the phonons' Boltzmann equation with three-phonon, four-phonon and isotope scattering, and wave-like tunnelling between branches, on forces from r²SCAN", "program": "The DFT code, phono3py 4.13 and FourPhonon 1.3, with our own scripts for the force constants", "known_error": "In our tests near 300 K, some in PBEsol, crystals that were too anharmonic for this method or had imaginary modes came out at 0.3 to 4 times the measured value."}, "notes": ["The crystal is taken as perfectly ordered, and any mixing of its elements on one kind of site, as in a solid solution, would usually lower the conductivity, and greatly if their masses differ widely.", "An element's sites are numbered in the order in which the structure lists them.", "Wavevectors q are in the reciprocal axes of the conventional cell.", "The remaining notes are on the crystal's structure and ground state.", "The gap in r²SCAN is typically 20 to 30% too narrow, by our tests."], "caution": "Some of these results are doubtful; see the notes after them.", "structure": {"cell": {"a": 10.23, "c": 7.267}, "sites": [["Sr", "4f", "1/3", "2/3", 0.0023], ["Sr", "6h", 0.2519, 0.0001, 0.25], ["As", "6h", 0.4078, 0.3745, 0.25], ["O", "6h", 0.1554, 0.6658, 0.25], ["O", "6h", 0.5285, 0.1279, 0.25], ["O", "12i", 0.0948, 0.3552, 0.5638], ["Cl", "2b", 0, 0, 0]], "relaxed_in": "r²SCAN", "starting_structure": "a calculated one from the Materials Project"}, "values": {"conductivity_W_per_m_K": null}, "ground_state": {"method": "r²SCAN", "program": "dft", "energy_above_hull_meV_per_atom": 0, "magnetic_order": "none"}, "notes_on_the_results": {"notes": ["The conductivity isn't settled, since at 600 K the calculated widths of its phonons are on average 20.9% of their frequencies, counting none as over 100%, and we trust this perturbation theory only up to 8%. Without four-phonon scattering, whose calculated rates are unsure once they are so high, the mean width would be 10.5%. The fitted force constants give no imaginary phonon.", "The solution itself came to 0.70 W/(m K), as a mean over directions. That and the figures below may be far off, and count as no values. In our tests, crystals that were too anharmonic mostly came out at 0.4 to 0.9 times their measured conductivities, but CuI at 4 times. The force constants were fitted to the forces in 34 randomly displaced supercells, with Born charges found by perturbation theory with r²SCAN.", "By direction, the solution came to 0.68 W/(m K) in the plane of a and b, and 0.75 along c.", "The heat capacity is 2.44 MJ/(m³ K). In displacements as large as classical thermal motion's, the cubic forces are 23% of the harmonic ones. The strongest bonds set that figure, which says little of a loosely held atom. Over all the modes, most of which carry little heat, the phonons' widths are on average 20.9% of their frequencies, and would be 10.5% without four-phonon scattering. Four-phonon collisions make 44% of the scattering of those that carry the heat.", "Half of the heat is carried by phonons below 44 cm⁻¹, and nine tenths below 368, in a spectrum that reaches 880 and whose widest gap runs from 462 to 802. Half is carried by free paths of over 1.3 nm, in modes that hold 0.64% of the heat capacity. Half is carried by phonons that are faster than 2.1 km/s, and half by those that live longer than 0.59 ps. These medians follow whichever modes still carry the heat, so more scattering can raise them.", "By frequency, in steps of 50 cm⁻¹ from zero, the shares of the heat are 52, 15, 12, 7, 2, 0, 1, 4 and 5%, with 3% above 450. By branch, counted from the lowest at each wavevector, the first 6 carry 19, 28, 8, 1, 3 and 1%, and the other 120 together 41%.", "These are the 8 modes with the largest shares of the heat on this mesh of 125 wavevectors, each with its number of equivalent wavevectors, its frequency, speed and lifetime, and their joint share: branch 2 at q = (1/5, 0, 0), ×6, 21 cm⁻¹, 2.7 km/s, 3.5 ps, 9.5%; branch 1 at q = (1/5, 0, 0), ×6, 21 cm⁻¹, 2.7 km/s, 3.5 ps, 9.4%; branch 3 at q = (1/5, 0, 0), ×6, 34 cm⁻¹, 4.2 km/s, 0.95 ps, 6.3%; branch 2 at q = (1/5, 1/5, 0), ×6, 36 cm⁻¹, 2.6 km/s, 2.7 ps, 5.5%; branch 2 at q = (1/5, 0, 1/5), ×12, 32 cm⁻¹, 2.5 km/s, 0.92 ps, 4.5%; branch 1 at q = (1/5, 0, 1/5), ×12, 30 cm⁻¹, 2.3 km/s, 0.80 ps, 3.4%; branch 1 at q = (0, 0, 1/5), ×2, 25 cm⁻¹, 2.7 km/s, 2.1 ps, 2.8%; branch 2 at q = (0, 0, 1/5), ×2, 25 cm⁻¹, 2.7 km/s, 2.1 ps, 2.8%. The modes nearest Γ also stand for the longer waves that the mesh misses, so their shares, and those of the lowest frequencies, depend on the mesh. The four-phonon rates are sampled at random, so the lifetime and share of a mode that is scattered mostly that way can be far off.", "It would be 24% higher without four-phonon scattering, the same with one isotope of each element, and the same by relaxation times, which treat every collision as resisting the flow. Tunnelling between modes gives 82% of it, or 0.58 W/(m K), which is left out of the shares of the heat above. Our own correction for the longest sound waves, which phono3py's mesh samples poorly, gives 3% of the conductivity. In grains of 100 nm, whose walls scatter every phonon, it is 0.70 W/(m K), or 100% as much. That includes 0.58 W/(m K) of tunnelling, which was calculated again with the walls' scattering added to the modes' widths. Of the heat in those grains, tunnelling aside, half is carried below 48 cm⁻¹ and nine tenths below 373, and the lowest three branches carry 53%. With tunnelling, the conductivity within such a grain is 0.68 W/(m K) along a, 0.68 along b and 0.74 along c. Tunnelling isn't calculated again for the mean values without four-phonon scattering and with one isotope of each element, but is held at 0.58 W/(m K).", "By the fitted force constants, the lowest optical mode at Γ is 52 cm⁻¹, with 46% of its kinetic energy on O (33% on O3), 44% on Sr (34% on Sr1 and 10% on Sr2) and 11% on As; and the lowest mode of the waves that double the cell, at M, is 38 cm⁻¹, with 51% of its kinetic energy on O (36% on O3 and 12% on O2), 32% on Sr (26% on Sr1) and 12% on Cl. Under 40 cm⁻¹ the fit can be off by tens of cm⁻¹, and can hide a weak instability. A mode can be low because its atoms are heavy, so these shares needn't show which atom is held most loosely.", "At 600 K its phonons are strongly damped. Heat then also shifts their frequencies, which is left out, and can change the value by a third or more.", "A separate calculation of its harmonic spectrum, by frozen waves, found no imaginary mode at its own wavevectors."]}, "run_times": {"this_property": ["Drawing of randomly displaced supercells: 3 s on 4 vCPUs (Intel Xeon).", "r²SCAN single point, 38 runs: from 9 s (168 atoms, 1 k-point) to 41 s (210 atoms, 2 k-points) on 16 vCPUs (AMD EPYC), summing to 16 min.", "r²SCAN DFPT permittivity and Born charges with their ground state (42 atoms, 36 k-points, further k-points of its own for the field's response): 40 s on 16 vCPUs (AMD EPYC).", "phono3py and FourPhonon, phonon Boltzmann transport with three-phonon scattering and randomly sampled four-phonon processes, after a fit of force constants to given forces (42 atoms, 125 three-phonon q-points): 7.1 min on 16 vCPUs (AMD EPYC).", "Together these used 6.2 vCPU-hours."]}}